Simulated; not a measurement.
{"formula": "InGa14Bi", "space_group": "Amm2", "property": "Bader charges", "method": {"name": "r²SCAN, with Bader's analysis of the density", "program": "our DFT code", "known_error": "In our tests on over 100 crystals, our DFT code's and VASP's mean charges of an element differed by 0.01 e in the median, and by about 0.3 e at most, in perchlorates, where our DFT code's match a calculation with all the electrons."}, "notes": ["Sites are numbered by element in the order of the structure's list, and are given only where an element's atoms differ by 0.05 e or more.", "A Bader charge is not an oxidation state: in a salt it's usually smaller, and in an alloy it also counts how the atoms share the space.", "Our own script averages the atoms' charges, and gives any maximum of the density on a bond between two like atoms of a non-metal or metalloid to those atoms.", "Electrons between the atoms, as in an electride, count as an atom's unless the density has a maximum there.", "The values leave out spin–orbit coupling."], "caution": "The crystal's structure or ground state is in some doubt; see the notes after the results.", "values": {"mean_charges_e": {"In": 0.22, "Ga": -0.01, "Bi": -0.11}, "charges_of_unlike_sites_e": {"Ga1": -0.02, "Ga2": -0.09, "Ga3": 0.01, "Ga4": 0.06, "Ga5": 0.03, "Ga6": -0.05, "Ga7": -0.02}, "mean_basin_volumes_Å3": {"In": 24.2, "Ga": 19.2, "Bi": 30.6}}, "structure": {"cell": {"a": 7.625, "b": 7.761, "c": 10.935}, "sites": [["In", "2a", 0, 0, 0], ["Ga", "2b", 0.5, 0, 0.0714], ["Ga", "2b", 0.5, 0, 0.5866], ["Ga", "4c", 0.2995, 0, 0.7943], ["Ga", "4c", 0.3138, 0, 0.282], ["Ga", "4d", 0, 0.202, 0.7652], ["Ga", "4e", 0.5, 0.2523, 0.9062], ["Ga", "8f", 0.2512, 0.2466, 0.5987], ["Bi", "2a", 0, 0, 0.4345]], "relaxed_in": "r²SCAN", "starting_structure": "a calculated one from the Alexandria database"}, "ground_state": {"method": "r²SCAN", "program": "our DFT code", "energy_above_hull_meV_per_atom": 137, "magnetic_order": "none"}, "notes_on_the_results": {"notes": ["The remaining notes are on the crystal's structure and ground state.", "The crystal's relaxation moved far from the starting structure."]}, "run_times": {"this_property": ["Our DFT code, r²SCAN single point with Bader charges (16 atoms, 300 k-points): 19 s on 16 vCPUs (AMD EPYC)."]}}